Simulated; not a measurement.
{"formula": "Rh2Ga", "space_group": "Pnma", "property": "optical response and colour of a metal", "method": {"name": "r²SCAN", "program": "dft", "known_error": "In our tests on 21 metals, its reflectance near 633 nm missed the measured one by 4 percentage points in the median, but by 19 to 28 in copper, TiN and AuAl₂, and in an earlier test by 38 in VN."}, "notes": ["The spectrum is that of independent particles, without local fields or spin–orbit coupling. The free electrons' damping isn't calculated, but taken as 0.1 eV. The transitions between bands are smeared by 0.1 eV, and their lifetimes, which would smooth peaks and dips, are left out.", "A reflectance is a flat surface's at normal incidence, and the colour is that of its mirror reflection in daylight. They and ε are means over polarisations. The film is free-standing and has that mean ε, and the sunlight is AM1.5G. The sphere is far smaller than the wavelength, and a value for a range is a mean over photon energy.", "The lowest plasmon is taken as the first energy at which ε₁ rises through zero with an ε₂ under 2, or under 5 if that zero is sharp. The strongest peak of energy loss can lie far higher. Over 8 eV ε₁ often grazes zero, so the plasmon can be many eV wide, and another zero could have counted. Its energy hasn't been tested against measurement."], "structure": {"cell": {"a": 5.254, "b": 4.109, "c": 7.636}, "sites": [["Rh", "4c", 0.0306, 0.25, 0.2222], ["Rh", "4c", 0.1753, 0.25, 0.568], ["Ga", "4c", 0.1928, 0.25, 0.9005]], "relaxed_in": "r²SCAN", "starting_structure": "a calculated one from the Alexandria database"}, "values": {"unscreened_plasma_energy_of_free_electrons_eV": 3.35, "least_unscreened_plasma_energy_over_polarisations_eV": 2.51, "polarisation_of_plasmon_and_onset": "along a", "lowest_plasmon_eV": 19.89, "interband_onset_eV": null, "reflectance_percent": {"450 nm": 59, "550 nm": 67, "633 nm": 67, "650 nm": 67}, "permittivity_at_633_nm": {"ε1": -10, "ε2": 33}, "interband_ε2": {"0.5 eV": 84, "0.75 eV": 66, "1 eV": 52, "1.25 eV": 44, "1.5 eV": 44, "2 eV": 32, "3 eV": 14, "5 eV": 6.4}, "plasmonic_quality_−ε1/ε2_at_633_nm": 0.3, "colour_CIELAB": {"L*": 86, "a*": -2, "b*": 6, "C*": 7}, "sunlight_absorbed_by_an_opaque_piece_percent": 34, "daylight_through_a_10_nm_film_percent": 16, "width_of_hyperbolic_range_eV": 0.0, "absorption_of_a_small_sphere_in_water_um2_per_um3": {"400 to 700 nm": 14, "700 to 1350 nm": 3.2}, "mean_interband_ε2_from_800_to_2500_nm": 56}, "ground_state": {"method": "r²SCAN", "program": "dft", "energy_above_hull_meV_per_atom": 0, "magnetic_order": "none"}, "notes_on_the_results": {"notes": ["The free electrons' plasma energy is 3.35 eV (4.0 along a, 3.4 along b and 2.5 along c). The plasmon is given for light polarised along a, where the crystal conducts best. That polarisation's ε₁ first rises through zero at 4.86 eV, but with an ε₂ of 7.0 that is too damped to count as a plasmon. The lowest zero that is sharp, or has little loss, is the plasmon at 19.89 eV.", "For light polarised along a, the ε₂ of the transitions between bands is already over 1 at 0.3 eV, the lowest energy that is looked at, so no onset is given. A clear window, in which it stays under 1 just above the plasmon, is looked for only where the plasmon lies under 5 eV.", "At 633 nm, depending on the polarisation, it reflects 69% along a, 66% along b and 67% along c, a contrast of 2 points by the unrounded values.", "The absorption of a small sphere of it in water has no strong, clear peak between 0.5 and 5 eV, but rises to 67 μm² per μm³ by 5 eV. The sphere's plasmon needs ε₁ near −3.5 and a small ε₂.", "From 4.87 eV to 7.43 eV, ε₁ is negative for one polarisation and positive for another, and that is the widest of several such stretches. But to count as hyperbolic it has to be larger in size than ε₂ in both, and no such range is 0.05 eV wide. Within that stretch it comes nearest at 5.33 eV, where ε is −0.62 + 7.0i along a, −0.75 + 6.1i along b and 0.67 + 5.3i along c."]}, "run_times": {"this_property": ["r²SCAN single point with independent-particle optics (12 atoms, 360 k-points, 180-point k-mesh for the optics, 188 bands, k·p interpolation between the k-points): 5.2 min on 4 vCPUs (Intel Xeon)."]}}